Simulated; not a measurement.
{"material": "LaScO₃/PbZr₀.₅Ti₀.₅O₃ on PbZr₀.₅Ti₀.₅O₃(001)", "family": "junctions of perovskite oxides", "design": {"substrate": "PbZr0.5Ti0.5O3", "face": "001", "first": "LaScO3", "second": "PbZr0.5Ti0.5O3"}, "junction": "LaScO₃/PbZr₀.₅Ti₀.₅O₃ on PbZr₀.₅Ti₀.₅O₃(001)", "structure": "perovskite", "substrate": "PbZr₀.₅Ti₀.₅O₃", "face": "(001)", "method": {"program": "dft", "version": "0.2.0 for most permittivities and relaxations of superlattices", "settings": "PAW at 520 eV. Each layer is relaxed in r²SCAN as a strained bulk crystal. Its band edges are those of a dielectric-dependent hybrid, which is PBE0 with its share of exact exchange set once to the inverse of the layer's electronic permittivity in r²SCAN. r²SCAN adds the shifts from a finer k-mesh and from spin–orbit coupling. The potentials at the atoms of an r²SCAN superlattice line up the two layers, whose middles are held while the interfaces relax, and the barriers are the mean of its two interfaces'."}, "check_against_measurements": {"summary": "The barrier for holes was compared with five measured junctions (Schafranek et al., 2011; Treske et al., 2015; Baniecki et al., 2017; Kim et al., 2019; Hoffmann et al., 2026), which are too few for a verdict. Two of the five are photoemission values that their authors think 0.3 and 0.4 eV too small, and two more junctions were left out since laboratories disagree. Its mean error was 0.58 eV in a value, more than the measured values' mean size of 0.34 eV, and 0.43 eV in a change between two junctions, which beats predicting no change (0.73 eV) only through one of the five. Two barriers calculated as 1.1 eV were measured as 0.16 and 0.30 eV, and one calculated as −0.54 eV as 0.15 eV. HSE06, which hadn't been chosen beforehand, did better on the same five, with 0.37 eV in a value and 0.16 eV in a change. The barrier for electrons did worse than predicting no change, with a mean error of 1.2 eV on six junctions, whose values were derived from valence offsets and gaps, or from tunnelling fits that their authors call underestimates (Kim et al., 2017 and 2019; Cho et al., 2021). Alloys and the gaps are unchecked.", "properties": {"barrier for holes": {"bar": "missed, with too few cases, an error in a change of 0.43 eV, against a bar of 0.35 and 0.73 for predicting no change, and an error in a value of 0.58 eV, against a bar of 0.17", "least_change_taken_as_resolved": "0.75 eV"}}, "failed": {"barrier for electrons": "an error in a change of 0.83 eV, against a bar of 0.13 and 0.27 for predicting no change"}}, "warnings": "An alloy is one small ordered cell, the interfaces are undoped, and the atoms don't vibrate. Whether a layer could be grown, or would relax its strain, separate or take another structure, is untested. Each bulk layer keeps a centre of inversion, so a ferroelectric is calculated unpolarised. The superlattice's free planes can polarise. In five junctions with a titanate, barring their moves in the plane changed the r²SCAN line-up by up to 0.05 eV. Relaxed in the DFT code's r²SCAN, eleven alloys' lattice constants lay from 0.1% below to 0.8% above the interpolated ones, so an alloy's strains can be out by that much. Two B cations in equal amounts are in rock-salt order, whose gap may be far from a random alloy's. The layers share an AO plane at one interface and a BO₂ plane at the other, and the barriers are the mean of the two. Those planes leave no charge even where the cations' valences differ, so any electron gas is left out.", "definitions": "The barrier for electrons is the second layer's conduction edge less the first's, and that for holes is the first's valence edge less the second's. Of the four methods, the last is the result, and the only one that the check against measurements speaks of. The substrate only sets the lattice in the plane. Strain is positive under tension, against a lattice that in an alloy is interpolated linearly between calculated ones.", "barriers_from_the_first_layer_into_the_second_eV": {"r²SCAN": {"electrons": -1.561, "holes": -0.464}, "HSE06": {"electrons": -1.77, "holes": -0.742}, "dielectric-dependent hybrid": {"electrons": -1.983, "holes": -1.005}, "that hybrid with spin–orbit coupling": {"electrons": -2.036, "holes": -0.988}}, "calculated_alignment": "straddling (type I)", "layers": [{"material": "LaScO₃", "is_an_ordered_model_of_an_alloy": false, "strains_along_the_cell_vectors_in_the_plane_percent": [-0.49, -0.49], "principal_strains_in_the_plane_percent": [-0.49, -0.49], "strain_along_the_growth_percent": 0.29, "mean_bonds_A": {"Sc–O": 2.1}, "mean_B_O_B_angles_degrees": {"in the plane": 149.1, "across the plane": 148.2}, "electronic_permittivity_r2scan": 4.64, "share_of_exact_exchange": 0.216, "orbitals_of_the_edges_r2scan": {"valence": {"O 2p": 0.96, "La 5p": 0.011, "La 5d": 0.019, "La 4f": 0.006}, "conduction": {"O 2p": 0.023, "Sc 3d": 0.63, "La 5d": 0.101, "La 4f": 0.245}}, "gap_eV": {"r²SCAN": 4.451, "HSE06": 5.789, "dielectric-dependent hybrid": 6.186, "that hybrid with spin–orbit coupling": 6.184}, "structure_before_relaxing_A": {"symbols": ["O", "O", "O", "O", "O", "O", "O", "O", "O", "O", "O", "O", "Sc", "Sc", "Sc", "Sc", "La", "La", "La", "La"], "cell": [[5.705, 0.0, 0.0], [0.0, 5.705, 0.0], [0.0, 0.0, 8.13085]], "positions": [[1.283625, 1.568875, -0.203288], [4.136125, 1.283625, 0.203288], [1.568875, 4.421375, -0.203288], [4.421375, 4.136125, 0.203288], [0.285226, 0.0, 2.032712], [2.567274, 2.8525, 2.032712], [1.283625, 1.568875, 4.268713], [4.136125, 1.283625, 3.862137], [1.568875, 4.421375, 4.268713], [4.421375, 4.136125, 3.862137], [-0.285226, 0.0, 6.098137], [3.137726, 2.8525, 6.098137], [0.0, 0.0, 0.0], [2.8525, 2.8525, 0.0], [0.0, 0.0, 4.065425], [2.8525, 2.8525, 4.065425], [2.8525, 0.0, 2.032712], [0.0, 2.8525, 2.032712], [2.8525, 0.0, 6.098137], [0.0, 2.8525, 6.098137]]}, "structure_after_relaxing_A": {"symbols": ["O", "O", "O", "O", "O", "O", "O", "O", "O", "O", "O", "O", "Sc", "Sc", "Sc", "Sc", "La", "La", "La", "La"], "cell": [[5.705, 0.0, 0.0], [0.0, 5.705, 0.0], [0.0, 0.0, 8.130352]], "positions": [[1.174284, 1.68389, 7.705978], [4.026784, 1.16861, 0.424374], [1.678216, 4.53639, 7.705978], [4.530716, 4.02111, 0.424374], [0.55484, 0.167931, 2.032588], [2.29766, 3.020431, 2.032588], [1.174284, 1.68389, 4.48955], [4.026784, 1.16861, 3.640802], [1.678216, 4.53639, 4.48955], [4.530716, 4.02111, 3.640802], [5.15016, -0.167931, 6.097764], [3.40734, 2.684569, 6.097764], [0.0, 0.0, -0.0], [2.8525, 2.8525, -0.0], [-0.0, 0.0, 4.065176], [2.8525, 2.8525, 4.065176], [2.908942, -0.225145, 2.032588], [-0.056442, 2.627355, 2.032588], [2.796058, 0.225145, 6.097764], [0.056442, 3.077645, 6.097764]]}}, {"material": "PbZr₀.₅Ti₀.₅O₃", "is_an_ordered_model_of_an_alloy": true, "strains_along_the_cell_vectors_in_the_plane_percent": [0.0, 0.0], "principal_strains_in_the_plane_percent": [0.0, 0.0], "strain_along_the_growth_percent": -0.15, "mean_bonds_A": {"Zr–O": 2.098, "Ti–O": 1.973}, "mean_B_O_B_angles_degrees": {"in the plane": 164.8, "across the plane": 163.2}, "electronic_permittivity_r2scan": 6.69, "share_of_exact_exchange": 0.149, "orbitals_of_the_edges_r2scan": {"valence": {"O 2p": 0.76, "Pb 6s": 0.234}, "conduction": {"O 2p": 0.01, "Zr 4d": 0.22, "Ti 3d": 0.743, "Pb 6p": 0.025}}, "gap_eV": {"r²SCAN": 2.427, "HSE06": 3.277, "dielectric-dependent hybrid": 3.198, "that hybrid with spin–orbit coupling": 3.16}, "structure_before_relaxing_A": {"symbols": ["O", "O", "O", "O", "O", "O", "O", "O", "O", "O", "O", "O", "Zr", "Ti", "Ti", "Zr", "Pb", "Pb", "Pb", "Pb"], "cell": [[5.705, 0.0, 0.0], [0.0, 5.705, 0.0], [0.0, 0.0, 8.068]], "positions": [[1.283625, 1.568875, -0.201702], [4.136125, 1.283625, 0.201702], [1.568875, 4.421375, -0.201702], [4.421375, 4.136125, 0.201702], [0.285247, 0.0, 2.017], [2.567253, 2.8525, 2.017], [1.283625, 1.568875, 4.235702], [4.136125, 1.283625, 3.832298], [1.568875, 4.421375, 4.235702], [4.421375, 4.136125, 3.832298], [-0.285247, 0.0, 6.051], [3.137747, 2.8525, 6.051], [0.0, 0.0, 0.0], [2.8525, 2.8525, 0.0], [0.0, 0.0, 4.034], [2.8525, 2.8525, 4.034], [2.8525, 0.0, 2.017], [0.0, 2.8525, 2.017], [2.8525, 0.0, 6.051], [0.0, 2.8525, 6.051]]}, "structure_after_relaxing_A": {"symbols": ["O", "O", "O", "O", "O", "O", "O", "O", "O", "O", "O", "O", "Zr", "Ti", "Ti", "Zr", "Pb", "Pb", "Pb", "Pb"], "cell": [[5.705, 0.0, 0.0], [0.0, 5.705, 0.0], [-0.029146, 0.0, 8.055781]], "positions": [[1.34782, 1.564111, 7.82337], [4.131814, 1.368447, 0.227367], [1.54404, 4.336553, 7.828414], [4.328034, 4.140889, 0.232411], [0.289001, 0.013964, 2.078352], [2.548926, 2.866464, 1.949538], [1.264741, 1.484053, 4.255258], [4.214893, 1.288389, 3.795479], [1.460961, 4.416611, 4.260302], [4.411113, 4.220947, 3.800524], [5.386854, -0.013964, 5.977429], [3.126928, 2.838536, 6.106243], [0.0, 0.0, 0.0], [2.8525, 2.8525, 0.0], [-0.014573, 0.0, 4.027891], [2.837927, 2.8525, 4.027891], [2.882372, -0.033538, 2.007376], [-0.044445, 2.818962, 2.020515], [2.793482, 0.033538, 6.048406], [0.015299, 2.886038, 6.035266]]}}], "superlattice": {"thicknesses_A": {"LaScO₃": 22.4, "PbZr₀.₅Ti₀.₅O₃": 26.2}, "atoms_held": [1, 3, 6, 8, 11, 14, 17, 20, 23, 26, 29, 31, 34, 36, 39, 42, 45, 48, 51, 53, 56, 59, 63, 66, 70, 73, 76, 79, 82, 85, 89, 92, 95, 98, 102, 105, 108, 111, 115, 118], "structure_before_relaxing_A": {"symbols": ["O", "O", "O", "O", "O", "O", "O", "O", "O", "O", "O", "O", "O", "O", "O", "O", "O", "O", "O", "O", "O", "O", "O", "O", "O", "O", "O", "O", "O", "O", "O", "O", "O", "Sc", "Sc", "Sc", "Sc", "Sc", "Sc", "Sc", "Sc", "Sc", "Sc", "Sc", "La", "La", "La", "La", "La", "La", "La", "La", "La", "La", "La", "O", "O", "O", "O", "O", "O", "O", "O", "O", "O", "O", "O", "O", "O", "O", "O", "O", "O", "O", "O", "O", "O", "O", "O", "O", "O", "O", "O", "O", "O", "O", "O", "O", "O", "O", "O", "O", "O", "O", "Zr", "Zr", "Zr", "Ti", "Ti", "Ti", "Ti", "Ti", "Ti", "Ti", "Zr", "Zr", "Zr", "Pb", "Pb", "Pb", "Pb", "Pb", "Pb", "Pb", "Pb", "Pb", "Pb", "Pb", "Pb", "Pb"], "cell": [[5.705, 0.0, 0.0], [0.0, 5.705, 0.0], [-0.094724, 0.0, 48.539756]], "positions": [[1.07956, 1.68389, 48.115382], [1.174284, 1.68389, 7.705978], [1.174284, 1.68389, 15.83633], [4.026784, 1.16861, 8.554726], [4.026784, 1.16861, 16.685078], [1.583492, 4.53639, 48.115382], [1.678216, 4.53639, 7.705978], [1.678216, 4.53639, 15.83633], [4.530716, 4.02111, 8.554726], [4.530716, 4.02111, 16.685078], [0.55484, 0.167931, 2.032588], [0.55484, 0.167931, 10.16294], [0.55484, 0.167931, 18.293292], [2.29766, 3.020431, 2.032588], [2.29766, 3.020431, 10.16294], [2.29766, 3.020431, 18.293292], [1.174284, 1.68389, 4.48955], [1.174284, 1.68389, 12.619902], [1.174284, 1.68389, 20.750254], [4.026784, 1.16861, 3.640802], [4.026784, 1.16861, 11.771154], [4.026784, 1.16861, 19.901506], [1.678216, 4.53639, 4.48955], [1.678216, 4.53639, 12.619902], [1.678216, 4.53639, 20.750254], [4.530716, 4.02111, 3.640802], [4.530716, 4.02111, 11.771154], [4.530716, 4.02111, 19.901506], [5.15016, 5.537069, 6.097764], [5.15016, 5.537069, 14.228116], [3.40734, 2.684569, 6.097764], [3.40734, 2.684569, 14.228116], [3.40734, 2.684569, 22.358468], [-0.0, -0.0, 0.0], [-0.0, -0.0, 8.130352], [-0.0, -0.0, 16.260704], [2.8525, 2.8525, 8.130352], [2.8525, 2.8525, 16.260704], [-0.0, -0.0, 4.065176], [-0.0, -0.0, 12.195528], [-0.0, -0.0, 20.32588], [2.8525, 2.8525, 4.065176], [2.8525, 2.8525, 12.195528], [2.8525, 2.8525, 20.32588], [2.908942, 5.479855, 2.032588], [2.908942, 5.479855, 10.16294], [2.908942, 5.479855, 18.293292], [5.648558, 2.627355, 2.032588], [5.648558, 2.627355, 10.16294], [5.648558, 2.627355, 18.293292], [2.796058, 0.225145, 6.097764], [2.796058, 0.225145, 14.228116], [0.056442, 3.077645, 6.097764], [0.056442, 3.077645, 14.228116], [0.056442, 3.077645, 22.358468], [1.369679, 1.564111, 24.140002], [1.340533, 1.564111, 32.195783], [1.311387, 1.564111, 40.251564], [4.124527, 1.368447, 24.59978], [4.095381, 1.368447, 32.655561], [4.066235, 1.368447, 40.711342], [4.131814, 1.368447, 0.227367], [1.565899, 4.336553, 24.145046], [1.536753, 4.336553, 32.200827], [1.507607, 4.336553, 40.256608], [4.320747, 4.140889, 24.604824], [4.291601, 4.140889, 32.660605], [4.262455, 4.140889, 40.716386], [4.328034, 4.140889, 0.232411], [0.281714, 0.013964, 26.450765], [0.252568, 0.013964, 34.506546], [0.223422, 0.013964, 42.562327], [2.541639, 2.866464, 26.321951], [2.512493, 2.866464, 34.377732], [2.483347, 2.866464, 42.433513], [1.257454, 1.484053, 28.627671], [1.228308, 1.484053, 36.683452], [1.199162, 1.484053, 44.739233], [4.207606, 1.288389, 28.167892], [4.17846, 1.288389, 36.223673], [4.149314, 1.288389, 44.279454], [1.453674, 4.416611, 28.632715], [1.424528, 4.416611, 36.688496], [1.395382, 4.416611, 44.744277], [4.403826, 4.220947, 28.172937], [4.37468, 4.220947, 36.228718], [4.345534, 4.220947, 44.284499], [5.408713, 5.691036, 22.294061], [5.379567, 5.691036, 30.349842], [5.350421, 5.691036, 38.405623], [5.321275, 5.691036, 46.461404], [3.119641, 2.838536, 30.478656], [3.090495, 2.838536, 38.534437], [3.061349, 2.838536, 46.590218], [-0.007287, -0.0, 24.372413], [-0.036433, -0.0, 32.428194], [-0.065579, -0.0, 40.483975], [2.845213, 2.8525, 24.372413], [2.816067, 2.8525, 32.428194], [2.786921, 2.8525, 40.483975], [2.8525, 2.8525, -0.0], [-0.02186, -0.0, 28.400304], [-0.051006, -0.0, 36.456085], [-0.080152, -0.0, 44.511866], [2.83064, 2.8525, 28.400304], [2.801494, 2.8525, 36.456085], [2.772348, 2.8525, 44.511866], [2.875085, 5.671462, 26.379789], [2.845939, 5.671462, 34.43557], [2.816793, 5.671462, 42.491351], [5.653268, 2.818962, 26.392928], [5.624122, 2.818962, 34.448709], [5.594976, 2.818962, 42.50449], [2.815341, 0.033538, 22.365038], [2.786195, 0.033538, 30.420819], [2.757049, 0.033538, 38.4766], [2.727903, 0.033538, 46.532381], [0.008012, 2.886038, 30.407679], [-0.021134, 2.886038, 38.46346], [-0.05028, 2.886038, 46.519241]]}, "structure_after_relaxing_A": {"symbols": ["O", "O", "O", "O", "O", "O", "O", "O", "O", "O", "O", "O", "O", "O", "O", "O", "O", "O", "O", "O", "O", "O", "O", "O", "O", "O", "O", "O", "O", "O", "O", "O", "O", "Sc", "Sc", "Sc", "Sc", "Sc", "Sc", "Sc", "Sc", "Sc", "Sc", "Sc", "La", "La", "La", "La", "La", "La", "La", "La", "La", "La", "La", "O", "O", "O", "O", "O", "O", "O", "O", "O", "O", "O", "O", "O", "O", "O", "O", "O", "O", "O", "O", "O", "O", "O", "O", "O", "O", "O", "O", "O", "O", "O", "O", "O", "O", "O", "O", "O", "O", "O", "Zr", "Zr", "Zr", "Ti", "Ti", "Ti", "Ti", "Ti", "Ti", "Ti", "Zr", "Zr", "Zr", "Pb", "Pb", "Pb", "Pb", "Pb", "Pb", "Pb", "Pb", "Pb", "Pb", "Pb", "Pb", "Pb"], "cell": [[5.705, 0.0, 0.0], [0.0, 5.705, 0.0], [-0.094724, 0.0, 48.539756]], "positions": [[1.224723, 1.669653, 48.415868], [1.174284, 1.68389, 7.705978], [1.171861, 1.684265, 15.82899], [4.026784, 1.16861, 8.554726], [4.018762, 1.160922, 16.676534], [1.590035, 4.450576, 48.439328], [1.678216, 4.53639, 7.705978], [1.678089, 4.53636, 15.838558], [4.530716, 4.02111, 8.554726], [4.528709, 4.021323, 16.686374], [0.484184, 0.154596, 2.046139], [0.55484, 0.167931, 10.16294], [0.542074, 0.167973, 18.276689], [2.379545, 2.963058, 2.009556], [2.29766, 3.020431, 10.16294], [2.315648, 3.004039, 18.281928], [1.161675, 1.702222, 4.465812], [1.174284, 1.68389, 12.619902], [1.078639, 1.758621, 20.653932], [4.006046, 1.154736, 3.655713], [4.026784, 1.16861, 11.771154], [4.012731, 1.169659, 19.900703], [1.697898, 4.553574, 4.440576], [1.678216, 4.53639, 12.619902], [1.646735, 4.509979, 20.63115], [4.55111, 4.000603, 3.660253], [4.530716, 4.02111, 11.771154], [4.525285, 4.006825, 19.950025], [5.152877, 5.535956, 6.098702], [5.15016, 5.537069, 14.228116], [3.402422, 2.685327, 6.095653], [3.40734, 2.684569, 14.228116], [3.289257, 2.841565, 22.417373], [0.008902, -0.081538, 0.021241], [0.0, 0.0, 8.130352], [-0.006383, 0.00267, 16.253607], [2.8525, 2.8525, 8.130352], [2.855119, 2.847369, 16.255717], [-0.017741, 0.005832, 4.064615], [0.0, 0.0, 12.195528], [0.007328, 0.002444, 20.292182], [2.870165, 2.853319, 4.069435], [2.8525, 2.8525, 12.195528], [2.823481, 2.828065, 20.309194], [2.86826, 5.501567, 2.011328], [2.908942, 5.479855, 10.16294], [2.897487, 5.466956, 18.288157], [5.661388, 2.650942, 2.01383], [5.648558, 2.627355, 10.16294], [5.652102, 2.634818, 18.303517], [2.793881, 0.224648, 6.088684], [2.796058, 0.225145, 14.228116], [0.056059, 3.07825, 6.091405], [0.056442, 3.077645, 14.228116], [0.037106, 3.068127, 22.304792], [1.301215, 1.627165, 24.008846], [1.340533, 1.564111, 32.195783], [1.30525, 1.607854, 40.287886], [4.093939, 1.345125, 24.565142], [4.095381, 1.368447, 32.655561], [4.102566, 1.435729, 40.69712], [4.102319, 1.369443, 0.417606], [1.525706, 4.300136, 24.081379], [1.536753, 4.336553, 32.200827], [1.517836, 4.381932, 40.268904], [4.363394, 4.093173, 24.577313], [4.291601, 4.140889, 32.660605], [4.22031, 4.206842, 40.685305], [4.369092, 4.12232, 0.472864], [0.232218, -0.10281, 26.444618], [0.252568, 0.013964, 34.506546], [0.214052, 0.116625, 42.571892], [2.570016, 2.734944, 26.307453], [2.512493, 2.866464, 34.377732], [2.519816, 2.980099, 42.461595], [1.326431, 1.386434, 28.608623], [1.228308, 1.484053, 36.683452], [1.228591, 1.535265, 44.711247], [4.214864, 1.279145, 28.196148], [4.17846, 1.288389, 36.223673], [4.257679, 1.411224, 44.344418], [1.365807, 4.317747, 28.618368], [1.424528, 4.416611, 36.688496], [1.42265, 4.461309, 44.724675], [4.381421, 4.218535, 28.205596], [4.37468, 4.220947, 36.228718], [4.290334, 4.336693, 44.357702], [5.322451, 5.539602, 22.357639], [5.38374, 5.632181, 30.350805], [5.350421, 5.691036, 38.405623], [5.421251, 5.843066, 46.490339], [3.11045, 2.756468, 30.470808], [3.090495, 2.838536, 38.534437], [3.024934, 2.97095, 46.65605], [0.003973, 0.10958, 24.369778], [-0.036433, 0.0, 32.428194], [-0.070058, -0.040332, 40.489302], [2.887203, 2.942389, 24.300018], [2.816067, 2.8525, 32.428194], [2.814126, 2.812548, 40.478741], [2.819791, 2.791671, 0.058196], [-0.016294, 0.081116, 28.413359], [-0.051006, 0.0, 36.456085], [-0.084667, -0.081609, 44.563311], [2.831728, 2.939742, 28.385769], [2.801494, 2.8525, 36.456085], [2.801509, 2.782755, 44.536261], [2.908782, 5.960382, 26.387156], [2.845939, 5.671462, 34.43557], [2.770562, 5.462563, 42.492656], [5.686456, 3.10234, 26.409018], [5.624122, 2.818962, 34.448709], [5.658857, 2.596662, 42.539182], [2.821388, 0.119046, 22.256421], [2.801815, 0.1976, 30.426948], [2.757049, 0.033538, 38.4766], [2.690106, -0.230534, 46.572443], [0.000724, 3.036035, 30.400184], [-0.021134, 2.886038, 38.46346], [-0.049353, 2.571338, 46.51917]]}}, "run_times": ["r²SCAN relaxation of a strained layer in the DFT code, 4 runs (20 atoms): 43 to 196 s each on 16 vCPUs (AMD EPYC, Intel Xeon).", "r²SCAN bands and permittivity of a strained layer in the DFT code, 2 runs (20 atoms): 52 to 241 s each on 16 vCPUs (AMD EPYC).", "r²SCAN, HSE06, dielectric-dependent hybrid and spin–orbit levels of a strained layer in the DFT code, 2 runs (20 atoms): 244 to 377 s each on 16 vCPUs (Intel Xeon).", "r²SCAN relaxation of the superlattice (120 atoms): 206 s on 16 vCPUs (AMD EPYC)."]}